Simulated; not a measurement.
{"conductor": "Nb (bcc)", "boundary": "Σ33 (714)[11-2] symmetric tilt boundary", "disorientation_deg": 33.6, "series": ["The resistance of grain boundaries in Nb (bcc): symmetric tilt about [11-2]", "The resistance of the Σ33 (714)[11-2] symmetric tilt boundary in cubic conductors"], "method": "Landauer transmission at zero bias between two semi-infinite perfect crystals, from plane-wave PAW DFT in our DFT code, in r²SCAN, PBEsol and LAK (the meta-GGA of Lebeda, Aschebrock and Kümmel), all on one structure. The junction's potential comes from a slab of 120 atoms, with about 15 Å or more of each crystal, k-points that span 38 Å or more, a Gaussian smearing of 0.1 eV and no search for lower electronic states. Each crystal's potential comes from a bulk run of its own. The plane waves fade out smoothly around 330 eV in r²SCAN, 300 eV in PBEsol and 570 eV in LAK. The conductance per area, G, is averaged over the electrons' energies at 300 K, with the atoms at rest, and is summed over 304 inequivalent k-points in r²SCAN, which the program refined. With G₁ and G₂ the perfect crystals' ballistic conductances, the specific resistance is 1/G − (1/G₁ + 1/G₂)/2, a formula that takes the arriving electrons' directions to be randomised. 1 fΩ m² is 10⁻¹⁵ Ω m². In r²SCAN, PBEsol and LAK we left out the program's second self-consistent run, at 300 K and on refined k-points.", "structure_found_by": "The clean boundary is flat, ordered and at 0 K. 1,968 trials on interatomic potentials, ranked by the learned potential PET-MAD, proposed its forms. r²SCAN relaxed the best in a periodic bicrystal, whose boundaries are about 13 Å apart, and this is the lowest that ended soundly, or the simplest that ties with it. It was then set between two perfect crystals at r²SCAN's lattice, which were held at the offset of that bicrystal's grains, and r²SCAN relaxed the 19 Å between them again, in a slab with about 7 Å or more of each.", "tests": "On 15 ordered grain boundaries in 11 conductors, 25 Å of each crystal in the slab changed the resistance by at most 0.5%. Relaxing a region about 10 Å thicker around each of those boundaries changed its resistance by at most 2%. As a second code, SIESTA with TBtrans repeated 200 of our smaller ordered boundaries in PBEsol, on the same structures and by the same formula. Of those, 95 had a guest, and 183 were drawn at random. It gave no result on 2 more. Our DFT code's whole resistance differed from SIESTA's by a median 1.3%, and by at most 20%.", "lab_check": "This method missed its lab check. As a share of what measured polycrystals show for each boundary crossed, which is itself uncertain by up to twofold, the median resistance of clean coincidence boundaries was about 90% in Al, 20% in Cu and 20% in Ni. Against less certain measurements it was about 50% in Au and 80% in Mo. Aluminium's coherent twin resisted 9 times as much as in its one measurement, in each of two programs. Earlier studies by this method missed too, as real boundaries in bulk metals resisted more than the calculated ones.", "results": {"r²SCAN": {"specific_resistance_fOhm_m2": 0.596, "conductance_per_fOhm_m2": 0.889, "perfect_crystal's_ballistic_conductance_per_fOhm_m2": 1.89, "percent_of_channels_reflected": 53.0, "program's_estimate_of_the_k_sum's_error_in_the_conductance_percent": 0.7}, "PBEsol": {"specific_resistance_fOhm_m2": 0.576, "conductance_per_fOhm_m2": 0.9093, "perfect_crystal's_ballistic_conductance_per_fOhm_m2": 1.91, "percent_of_channels_reflected": 52.3, "program's_estimate_of_the_k_sum's_error_in_the_conductance_percent": 0.7}, "LAK": {"specific_resistance_fOhm_m2": 0.618, "conductance_per_fOhm_m2": 0.866, "perfect_crystal's_ballistic_conductance_per_fOhm_m2": 1.86, "percent_of_channels_reflected": 53.5, "program's_estimate_of_the_k_sum's_error_in_the_conductance_percent": 0.7}}, "range_across_methods_as_percent_of_their_mean": 7.1, "resistivity_that_one_such_boundary_across_a_line_every_10_nm_would_add_uOhm_cm": {"r²SCAN": 5.96, "PBEsol": 5.76, "LAK": 6.18}, "copper_calculated_likewise": {"boundary": "Σ5 (210)[001] symmetric tilt boundary", "specific_resistance_fOhm_m2": {"r²SCAN": 0.142, "PBEsol": 0.14, "LAK": 0.146}, "this_boundary's_over_that": {"r²SCAN": 4.2, "PBEsol": 4.1, "LAK": 4.2}}, "the_boundary": {"about": "In r²SCAN, for the clean boundary in the periodic bicrystal. A bond joins atoms within 3.99 Å. An atom is disturbed if its neighbours lie, as a root mean square, over a tenth of the shortest bond from their places in either grain.", "lattice_constants_A": [3.303, 3.303, 3.303], "energy_J_m2": 1.267, "excess_volume_A3_per_A2": 0.19, "repeat's_area_A2": 44.3, "the_boundary's_plane_is": "a glide plane", "disturbed_atoms_per_nm2": 31.6, "net_bonds_missing_per_nm2": 4.5, "shortest_distances_A": {"bicrystal": {"Nb–Nb": 2.49}, "bulk": {"Nb–Nb": 2.86}}}, "its_electrons": {"method": "r²SCAN", "percent_reflected_at_0.15_eV_below_the_Fermi_level_at_it_and_0.15_eV_above": [54, 53, 52], "least_and_most_Bader_charge_e": {"between_the_crystals": {"Nb": [-0.27, 0.14]}, "in_the_lower_crystal": {"Nb": -0.01}}}, "structure": {"repeat_in_the_plane_A": [[8.0917, 0.0, 0.0], [0.0, 5.4781, 0.0]], "lower_crystal": {"fills_the_heights_below_A": 3.347, "vectors_A": [[0.0, 5.4781, 0.0], [-8.0917, 0.0, 0.0], [1.3486, -2.4901, 0.4066]], "atoms_A": [["Nb", 2.023, 1.37, 6.397]]}, "atoms_between_A": [["Nb", 0.676, 2.359, 3.554], ["Nb", 2.021, 5.35, 3.96], ["Nb", 3.371, 2.879, 4.37], ["Nb", 4.715, 0.393, 4.758], ["Nb", 6.069, 3.381, 5.154], ["Nb", 7.427, 0.889, 5.604], ["Nb", 0.682, 3.866, 6.0], ["Nb", 2.04, 1.379, 6.4], ["Nb", 3.387, 4.388, 6.806], ["Nb", 4.726, 1.91, 7.18], ["Nb", 6.08, 4.882, 7.6], ["Nb", 7.435, 2.385, 8.026], ["Nb", 0.708, 5.37, 8.46], ["Nb", 2.058, 2.86, 8.843], ["Nb", 3.419, 0.453, 9.254], ["Nb", 4.766, 3.445, 9.652], ["Nb", 6.063, 0.923, 9.961], ["Nb", 7.476, 3.905, 10.437], ["Nb", 0.717, 1.28, 10.971], ["Nb", 2.069, 4.265, 11.116], ["Nb", 3.482, 2.099, 11.911], ["Nb", 4.863, 5.162, 12.135], ["Nb", 6.249, 2.539, 12.201], ["Nb", 2.203, 5.278, 13.387], ["Nb", 0.817, 2.423, 13.453], ["Nb", 7.528, 4.838, 13.678], ["Nb", 6.115, 1.526, 14.472], ["Nb", 4.763, 4.019, 14.617], ["Nb", 3.431, 1.166, 15.151], ["Nb", 2.017, 3.662, 15.627], ["Nb", 0.72, 0.706, 15.936], ["Nb", 7.465, 3.192, 16.334], ["Nb", 6.104, 0.121, 16.745], ["Nb", 4.754, 2.631, 17.128], ["Nb", 3.389, 5.124, 17.562], ["Nb", 2.034, 2.143, 17.989], ["Nb", 0.68, 4.649, 18.408], ["Nb", 7.433, 1.649, 18.782], ["Nb", 6.085, 4.118, 19.188], ["Nb", 4.728, 1.127, 19.589], ["Nb", 3.381, 3.628, 19.985], ["Nb", 2.023, 0.642, 20.434], ["Nb", 0.669, 3.132, 20.83], ["Nb", 7.417, 0.14, 21.219], ["Nb", 6.067, 2.611, 21.628], ["Nb", 4.722, 5.098, 22.034]], "upper_crystal": {"fills_the_heights_above_A": 22.241, "vectors_A": [[0.0, -5.4781, 0.0], [8.0917, 0.0, 0.0], [-1.3486, 2.4901, 0.4066]], "atoms_A": [["Nb", 6.069, 4.109, 19.191]]}}, "run_times": ["r²SCAN relaxation between two leads, in our DFT code (80 atoms): 241 s on 32 vCPUs (AMD EPYC 9755).", "r²SCAN transmission in our DFT code (120 atoms): 624 s on 32 vCPUs (Intel Xeon).", "PBEsol transmission in our DFT code (120 atoms): 619 s on 32 vCPUs (AMD EPYC 9755).", "LAK transmission in our DFT code (120 atoms): 1,160 s on 32 vCPUs (AMD EPYC 9755)."]}